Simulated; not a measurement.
{"series": "A radical breaks one of a surface atom's bonds (the surface: Ge(100)-(2×1), with one Br on each dimer atom; the site: 1; the bond: to *GeBr (a dimer bond); the atom's end groups: Br; the atom's bonds to the solid: 3; the atom that the radical attacks: the reacting one)", "what_changes": "the etchant", "about": "These values are gathered from the members' own records, and the series may have further members that aren't given here. A pair of members is compared in the methods that have both. The methods disagree on it if two put it in opposite orders, each by more than any stated margin, and it's otherwise too close to tell if one is within that margin. Signs are counted likewise. A percentage is null where the mean size is within the margin. Agreement between methods doesn't show that they're right.", "quantities": [{"quantity": "the barrier from the lowest earlier minimum on the surface to the saddle, in eV", "methods_and_checks": ["Plane-wave PAW DFT on slabs in the DFT code, with no zero-point terms. A learned potential proposed the structures, r²SCAN+rVV10 converged them, and any other method is a single point on those. For five abstractions of H from silanes and germane by H or Br atoms in the gas, whose measured activation energies are 0.03 to 0.22 eV, r²SCAN+rVV10 and HSE06-D3(BJ) gave no barrier, and CCSD(T) on r²SCAN+rVV10's paths was 67% too low, so all missed our mark. The highest step of one atom's removal didn't predict the measured activation energies of eight whole etches of Si and SiO₂, and missed our mark. Three of those, all by halogens or their atoms, had a stage for which no path to a stable product was found, and the other five were off by 0.8 eV on average (about 80%). RPBE has no dispersion term, so can put a state that dispersion binds, as it does a large adsorbed molecule, far too high. The methods' agreement is therefore also counted without it. A value “on a cluster” is a hybrid's on the slab, corrected to the named method on a cluster that is cut from it, and so isn't independent of that hybrid's."], "members": [{"member": "Br", "note": "Its own record lists a doubt. Its saddle is very loose, or another motion's. One of its states has partly filled levels, and so no true spin state. Its path was found by leading the etchant in along one line, and a free one may react elsewhere first.", "r²SCAN+rVV10": 0.09, "HSE06-D3(BJ)": 0.21, "rev-vdW-DF2": 0.1, "RPBE": 0.51, "ωB97M-V on a cluster": 0.16}, {"member": "Cl", "note": "Its own record lists a doubt. One of its states has partly filled levels, and so no true spin state. Its saddle comes after the etchant has bound, which it did with no barrier. Its path was found by leading the etchant in along one line, and a free one may react elsewhere first.", "r²SCAN+rVV10": 0.04, "HSE06-D3(BJ)": -0.07, "rev-vdW-DF2": 0.15, "RPBE": 0.17}, {"member": "F", "note": "Only a later part of the step has a saddle. One of its states has partly filled levels, and so no true spin state. "}], "agreement": {"margin": 0.03, "all methods but RPBE and ωB97M-V on a cluster": {"on_each_member's_sign": {"agree": 1, "disagree": 1}, "on_each_pair's_order": {"agree": 0, "disagree": 1}}, "all methods": {"on_each_member's_sign": {"agree": 1, "disagree": 1}, "on_each_pair's_order": {"agree": 0, "disagree": 1}}, "HSE06-D3(BJ) against r²SCAN+rVV10": {"on_each_member's_sign": {"agree": 1, "disagree": 1}, "on_each_pair's_order": {"agree": 1, "disagree": 0}, "mean_difference": 0.005, "mean_absolute_difference_as_percent_of_the_mean_size": 176.9, "mean_absolute_difference_in_changes_between_members_as_percent_of_their_mean_size": 460.0}, "rev-vdW-DF2 against r²SCAN+rVV10": {"on_each_member's_sign": {"agree": 2, "disagree": 0}, "on_each_pair's_order": {"agree": 0, "disagree": 1}, "mean_difference": 0.06, "mean_absolute_difference_as_percent_of_the_mean_size": 92.3, "mean_absolute_difference_in_changes_between_members_as_percent_of_their_mean_size": 200.0}, "RPBE against r²SCAN+rVV10": {"on_each_member's_sign": {"agree": 2, "disagree": 0}, "on_each_pair's_order": {"agree": 1, "disagree": 0}, "mean_difference": 0.275, "mean_absolute_difference_as_percent_of_the_mean_size": 423.1, "mean_absolute_difference_in_changes_between_members_as_percent_of_their_mean_size": 580.0}}}, {"quantity": "the largest rise on the whole way from the reactants to the products, any desorption included, in eV", "methods_and_checks": ["Plane-wave PAW DFT on slabs in the DFT code, with no zero-point terms. A learned potential proposed the structures, r²SCAN+rVV10 converged them, and any other method is a single point on those. For five abstractions of H from silanes and germane by H or Br atoms in the gas, whose measured activation energies are 0.03 to 0.22 eV, r²SCAN+rVV10 and HSE06-D3(BJ) gave no barrier, and CCSD(T) on r²SCAN+rVV10's paths was 67% too low, so all missed our mark. The highest step of one atom's removal didn't predict the measured activation energies of eight whole etches of Si and SiO₂, and missed our mark. Three of those, all by halogens or their atoms, had a stage for which no path to a stable product was found, and the other five were off by 0.8 eV on average (about 80%). RPBE has no dispersion term, so can put a state that dispersion binds, as it does a large adsorbed molecule, far too high. The methods' agreement is therefore also counted without it. A value “on a cluster” is a hybrid's on the slab, corrected to the named method on a cluster that is cut from it, and so isn't independent of that hybrid's."], "members": [{"member": "Br", "note": "Its own record lists a doubt. Its saddle is very loose, or another motion's. One of its states has partly filled levels, and so no true spin state. Its path was found by leading the etchant in along one line, and a free one may react elsewhere first.", "r²SCAN+rVV10": 0.09, "HSE06-D3(BJ)": 0.21, "rev-vdW-DF2": 0.1, "RPBE": 0.51, "ωB97M-V on a cluster": 0.16}, {"member": "Cl", "note": "Its own record lists a doubt. One of its states has partly filled levels, and so no true spin state. Its saddle comes after the etchant has bound, which it did with no barrier. Its path was found by leading the etchant in along one line, and a free one may react elsewhere first.", "r²SCAN+rVV10": 0.04, "HSE06-D3(BJ)": 0.0, "rev-vdW-DF2": 0.17, "RPBE": 0.19}, {"member": "F", "note": "Only a later part of the step has a saddle. One of its states has partly filled levels, and so no true spin state. "}], "agreement": {"margin": 0.03, "all methods but RPBE and ωB97M-V on a cluster": {"on_each_member's_sign": {"agree": 1, "disagree": 0, "too_close_to_tell": 1}, "on_each_pair's_order": {"agree": 0, "disagree": 1}}, "all methods": {"on_each_member's_sign": {"agree": 1, "disagree": 0, "too_close_to_tell": 1}, "on_each_pair's_order": {"agree": 0, "disagree": 1}}, "HSE06-D3(BJ) against r²SCAN+rVV10": {"on_each_member's_sign": {"agree": 1, "disagree": 0, "too_close_to_tell": 1}, "on_each_pair's_order": {"agree": 1, "disagree": 0}, "mean_difference": 0.04, "mean_absolute_difference_as_percent_of_the_mean_size": 123.1, "mean_absolute_difference_in_changes_between_members_as_percent_of_their_mean_size": 320.0}, "rev-vdW-DF2 against r²SCAN+rVV10": {"on_each_member's_sign": {"agree": 2, "disagree": 0}, "on_each_pair's_order": {"agree": 0, "disagree": 1}, "mean_difference": 0.07, "mean_absolute_difference_as_percent_of_the_mean_size": 107.7, "mean_absolute_difference_in_changes_between_members_as_percent_of_their_mean_size": 240.0}, "RPBE against r²SCAN+rVV10": {"on_each_member's_sign": {"agree": 2, "disagree": 0}, "on_each_pair's_order": {"agree": 1, "disagree": 0}, "mean_difference": 0.285, "mean_absolute_difference_as_percent_of_the_mean_size": 438.5, "mean_absolute_difference_in_changes_between_members_as_percent_of_their_mean_size": 540.0}}}, {"quantity": "the saddle's energy from the gas, in eV", "methods_and_checks": ["Plane-wave PAW DFT on slabs in the DFT code, with no zero-point terms. A learned potential proposed the structures, r²SCAN+rVV10 converged them, and any other method is a single point on those. For five abstractions of H from silanes and germane by H or Br atoms in the gas, whose measured activation energies are 0.03 to 0.22 eV, r²SCAN+rVV10 and HSE06-D3(BJ) gave no barrier, and CCSD(T) on r²SCAN+rVV10's paths was 67% too low, so all missed our mark. The highest step of one atom's removal didn't predict the measured activation energies of eight whole etches of Si and SiO₂, and missed our mark. Three of those, all by halogens or their atoms, had a stage for which no path to a stable product was found, and the other five were off by 0.8 eV on average (about 80%). RPBE has no dispersion term, so can put a state that dispersion binds, as it does a large adsorbed molecule, far too high. The methods' agreement is therefore also counted without it. A value “on a cluster” is a hybrid's on the slab, corrected to the named method on a cluster that is cut from it, and so isn't independent of that hybrid's."], "members": [{"member": "Br", "note": "Its own record lists a doubt. Its saddle is very loose, or another motion's. One of its states has partly filled levels, and so no true spin state. Its path was found by leading the etchant in along one line, and a free one may react elsewhere first.", "r²SCAN+rVV10": -0.3, "HSE06-D3(BJ)": -0.15, "rev-vdW-DF2": -0.38, "RPBE": 0.34, "ωB97M-V on a cluster": -0.03}, {"member": "Cl", "note": "Its own record lists a doubt. One of its states has partly filled levels, and so no true spin state. Its saddle comes after the etchant has bound, which it did with no barrier. Its path was found by leading the etchant in along one line, and a free one may react elsewhere first.", "r²SCAN+rVV10": -1.29, "HSE06-D3(BJ)": -1.14, "rev-vdW-DF2": -1.4, "RPBE": -0.56, "ωB97M-V on a cluster": -1.03}, {"member": "F", "note": "Only a later part of the step has a saddle. One of its states has partly filled levels, and so no true spin state. "}], "agreement": {"margin": 0.03, "all methods but RPBE and ωB97M-V on a cluster": {"on_each_member's_sign": {"agree": 2, "disagree": 0}, "on_each_pair's_order": {"agree": 1, "disagree": 0}}, "all methods": {"on_each_member's_sign": {"agree": 1, "disagree": 1}, "on_each_pair's_order": {"agree": 1, "disagree": 0}}, "HSE06-D3(BJ) against r²SCAN+rVV10": {"on_each_member's_sign": {"agree": 2, "disagree": 0}, "on_each_pair's_order": {"agree": 1, "disagree": 0}, "mean_difference": 0.15, "mean_absolute_difference_as_percent_of_the_mean_size": 18.9, "mean_absolute_difference_in_changes_between_members_as_percent_of_their_mean_size": 0.0}, "rev-vdW-DF2 against r²SCAN+rVV10": {"on_each_member's_sign": {"agree": 2, "disagree": 0}, "on_each_pair's_order": {"agree": 1, "disagree": 0}, "mean_difference": -0.095, "mean_absolute_difference_as_percent_of_the_mean_size": 11.9, "mean_absolute_difference_in_changes_between_members_as_percent_of_their_mean_size": 3.0}, "RPBE against r²SCAN+rVV10": {"on_each_member's_sign": {"agree": 1, "disagree": 1}, "on_each_pair's_order": {"agree": 1, "disagree": 0}, "mean_difference": 0.685, "mean_absolute_difference_as_percent_of_the_mean_size": 86.2, "mean_absolute_difference_in_changes_between_members_as_percent_of_their_mean_size": 9.1}, "ωB97M-V on a cluster against r²SCAN+rVV10": {"on_each_member's_sign": {"agree": 1, "disagree": 0, "too_close_to_tell": 1}, "on_each_pair's_order": {"agree": 1, "disagree": 0}, "mean_difference": 0.265, "mean_absolute_difference_as_percent_of_the_mean_size": 33.3, "mean_absolute_difference_in_changes_between_members_as_percent_of_their_mean_size": 1.0}}}, {"quantity": "the adsorption energy, in eV", "methods_and_checks": ["Plane-wave PAW DFT on slabs in the DFT code, with no zero-point terms. A learned potential proposed the structures, r²SCAN+rVV10 converged them, and any other method is a single point on those. For five abstractions of H from silanes and germane by H or Br atoms in the gas, whose measured activation energies are 0.03 to 0.22 eV, r²SCAN+rVV10 and HSE06-D3(BJ) gave no barrier, and CCSD(T) on r²SCAN+rVV10's paths was 67% too low, so all missed our mark. The highest step of one atom's removal didn't predict the measured activation energies of eight whole etches of Si and SiO₂, and missed our mark. Three of those, all by halogens or their atoms, had a stage for which no path to a stable product was found, and the other five were off by 0.8 eV on average (about 80%). RPBE has no dispersion term, so can put a state that dispersion binds, as it does a large adsorbed molecule, far too high. The methods' agreement is therefore also counted without it. A value “on a cluster” is a hybrid's on the slab, corrected to the named method on a cluster that is cut from it, and so isn't independent of that hybrid's."], "members": [{"member": "Br", "note": "Its own record lists a doubt. One of its states has partly filled levels, and so no true spin state.", "r²SCAN+rVV10": -0.4, "HSE06-D3(BJ)": -0.32, "rev-vdW-DF2": -0.49, "RPBE": 0.28, "ωB97M-V on a cluster": -0.19}, {"member": "Cl", "note": "Its own record lists a doubt. One of its states has partly filled levels, and so no true spin state.", "r²SCAN+rVV10": -0.59, "HSE06-D3(BJ)": -0.44, "rev-vdW-DF2": -0.74, "RPBE": -0.01, "ωB97M-V on a cluster": -0.33}], "agreement": {"margin": 0.03, "all methods but RPBE and ωB97M-V on a cluster": {"on_each_member's_sign": {"agree": 2, "disagree": 0}, "on_each_pair's_order": {"agree": 1, "disagree": 0}}, "all methods": {"on_each_member's_sign": {"agree": 0, "disagree": 1, "too_close_to_tell": 1}, "on_each_pair's_order": {"agree": 1, "disagree": 0}}, "HSE06-D3(BJ) against r²SCAN+rVV10": {"on_each_member's_sign": {"agree": 2, "disagree": 0}, "on_each_pair's_order": {"agree": 1, "disagree": 0}, "mean_difference": 0.115, "mean_absolute_difference_as_percent_of_the_mean_size": 23.2, "mean_absolute_difference_in_changes_between_members_as_percent_of_their_mean_size": 36.8}, "rev-vdW-DF2 against r²SCAN+rVV10": {"on_each_member's_sign": {"agree": 2, "disagree": 0}, "on_each_pair's_order": {"agree": 1, "disagree": 0}, "mean_difference": -0.12, "mean_absolute_difference_as_percent_of_the_mean_size": 24.2, "mean_absolute_difference_in_changes_between_members_as_percent_of_their_mean_size": 31.6}, "RPBE against r²SCAN+rVV10": {"on_each_member's_sign": {"agree": 0, "disagree": 1, "too_close_to_tell": 1}, "on_each_pair's_order": {"agree": 1, "disagree": 0}, "mean_difference": 0.63, "mean_absolute_difference_as_percent_of_the_mean_size": 127.3, "mean_absolute_difference_in_changes_between_members_as_percent_of_their_mean_size": 52.6}, "ωB97M-V on a cluster against r²SCAN+rVV10": {"on_each_member's_sign": {"agree": 2, "disagree": 0}, "on_each_pair's_order": {"agree": 1, "disagree": 0}, "mean_difference": 0.235, "mean_absolute_difference_as_percent_of_the_mean_size": 47.5, "mean_absolute_difference_in_changes_between_members_as_percent_of_their_mean_size": 26.3}}}, {"quantity": "the reaction energy, in eV", "methods_and_checks": ["Plane-wave PAW DFT on slabs in the DFT code, with no zero-point terms. A learned potential proposed the structures, r²SCAN+rVV10 converged them, and any other method is a single point on those. For five abstractions of H from silanes and germane by H or Br atoms in the gas, whose measured activation energies are 0.03 to 0.22 eV, r²SCAN+rVV10 and HSE06-D3(BJ) gave no barrier, and CCSD(T) on r²SCAN+rVV10's paths was 67% too low, so all missed our mark. The highest step of one atom's removal didn't predict the measured activation energies of eight whole etches of Si and SiO₂, and missed our mark. Three of those, all by halogens or their atoms, had a stage for which no path to a stable product was found, and the other five were off by 0.8 eV on average (about 80%). RPBE has no dispersion term, so can put a state that dispersion binds, as it does a large adsorbed molecule, far too high. The methods' agreement is therefore also counted without it. A value “on a cluster” is a hybrid's on the slab, corrected to the named method on a cluster that is cut from it, and so isn't independent of that hybrid's."], "members": [{"member": "Br", "note": "Its own record lists a doubt. One of its states has partly filled levels, and so no true spin state. Its path ends as Ge49–Br81–Ge52, with the radical bridging the two atoms whose bond has parted.", "r²SCAN+rVV10": -0.91, "HSE06-D3(BJ)": -0.88, "rev-vdW-DF2": -0.94, "RPBE": 0.01, "ωB97M-V on a cluster": -0.78}, {"member": "Cl", "note": "Its own record lists a doubt. One of its states has partly filled levels, and so no true spin state. It's to the lowest product found. The path's own is -1.35 eV in r²SCAN+rVV10.", "r²SCAN+rVV10": -1.44, "HSE06-D3(BJ)": -1.39, "rev-vdW-DF2": -1.5, "RPBE": -0.67, "ωB97M-V on a cluster": -1.41}, {"member": "F", "note": "Its own record lists a doubt. One of its states has partly filled levels, and so no true spin state. It's to the lowest product found. The path's own is -2.80 eV in r²SCAN+rVV10.", "r²SCAN+rVV10": -3.24, "HSE06-D3(BJ)": -2.98, "rev-vdW-DF2": -3.41, "RPBE": -2.79, "ωB97M-V on a cluster": -3.14}], "agreement": {"margin": 0.03, "all methods but RPBE and ωB97M-V on a cluster": {"on_each_member's_sign": {"agree": 3, "disagree": 0}, "on_each_pair's_order": {"agree": 3, "disagree": 0}}, "all methods": {"on_each_member's_sign": {"agree": 2, "disagree": 0, "too_close_to_tell": 1}, "on_each_pair's_order": {"agree": 3, "disagree": 0}}, "HSE06-D3(BJ) against r²SCAN+rVV10": {"on_each_member's_sign": {"agree": 3, "disagree": 0}, "on_each_pair's_order": {"agree": 3, "disagree": 0}, "mean_difference": 0.113, "mean_absolute_difference_as_percent_of_the_mean_size": 6.1, "mean_absolute_difference_in_changes_between_members_as_percent_of_their_mean_size": 9.9}, "rev-vdW-DF2 against r²SCAN+rVV10": {"on_each_member's_sign": {"agree": 3, "disagree": 0}, "on_each_pair's_order": {"agree": 3, "disagree": 0}, "mean_difference": -0.0867, "mean_absolute_difference_as_percent_of_the_mean_size": 4.7, "mean_absolute_difference_in_changes_between_members_as_percent_of_their_mean_size": 6.0}, "RPBE against r²SCAN+rVV10": {"on_each_member's_sign": {"agree": 2, "disagree": 0, "too_close_to_tell": 1}, "on_each_pair's_order": {"agree": 3, "disagree": 0}, "mean_difference": 0.713, "mean_absolute_difference_as_percent_of_the_mean_size": 38.3, "mean_absolute_difference_in_changes_between_members_as_percent_of_their_mean_size": 20.2}, "ωB97M-V on a cluster against r²SCAN+rVV10": {"on_each_member's_sign": {"agree": 3, "disagree": 0}, "on_each_pair's_order": {"agree": 3, "disagree": 0}, "mean_difference": 0.0867, "mean_absolute_difference_as_percent_of_the_mean_size": 4.7, "mean_absolute_difference_in_changes_between_members_as_percent_of_their_mean_size": 4.3}}}]}